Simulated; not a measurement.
{"formula": "IrGaB", "space_group": "Cmcm", "property": "Mössbauer parameters", "of": {"nucleus": "193Ir"}, "method": {"name": "r²SCAN", "program": "dft", "known_error": "These runs use's own PAW data, which differ from the ground state's."}, "notes": ["Spin–orbit coupling is left out, which can move the gradients at and beside Ir. In our tests it moved some heavy elements' by next to nothing, and Bi's in Bi₂Se₃ by over half."], "values": {"sites": {"Ir": {"isomer_shift_mm_per_s": -0.14, "quadrupole_splitting_mm_per_s": -2.54, "Vzz_1e21_V_per_m2": -16.1, "asymmetry": 0.36, "Vzz_axis": "along b"}}}, "structure": {"cell": {"a": 2.864, "b": 18.3, "c": 2.879}, "sites": [["Ir", "4c", 0, 0.163, 0.25], ["Ga", "4c", 0, 0.4366, 0.25], ["B", "4c", 0, 0.7506, 0.25]], "relaxed_in": "r²SCAN", "starting_structure": "a calculated one from the Alexandria database"}, "ground_state": {"method": "r²SCAN", "program": "dft", "energy_above_hull_meV_per_atom": 85, "magnetic_order": "none"}, "notes_on_the_results": {"notes": ["The parameters are for atoms at rest. Velocities are for the γ ray of 73 keV. The splitting has the sign of eQVzz, for the ground level's tabulated quadrupole moment Q of +751 mb (Stone, IAEA, INDC(NDS)-0833, 2021).", "By Löwdin's projections in the DFT code, Ir's d orbitals hold 7.84 electrons, and dxy + dx²−y² − (dxz + dyz)/2 − dz² is +0.11, with z along the axis of Vzz. These counts move charge from anions to cations, so they compare only between sites with like neighbours, and to about 0.03 electron. A positive imbalance makes Vzz more positive, but uneven p orbitals, which aren't counted, often outweigh it.", "The isomer shift is against Ir metal, from the density at the nucleus by a straight line that is fitted to the measured shifts of 7 sites. So few sites make the known error itself unsure, and five of them are complex ions, which we calculated in salts of our own choice."]}, "run_times": {"this_property": ["r²SCAN single point with electric field gradients (6 atoms, 5,040 k-points): 30 s on 4 vCPUs (Intel Xeon).", "r²SCAN single point with electric field gradients on a coarser k-mesh as a check (6 atoms, 2,750 k-points): 46 s on 4 vCPUs (Intel Xeon).", "r²SCAN single point (6 atoms, 1,440 k-points): 23 s on 4 vCPUs (AMD EPYC).", "Together these used 6.6 vCPU-minutes."]}}